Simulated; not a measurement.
{"formula": "V4Rh5Zn", "space_group": "P4/mmm", "property": "Bader charges", "method": {"name": "r²SCAN, with Bader's analysis of the density", "program": "our DFT code", "known_error": "In our tests on over 100 crystals, our DFT code's and VASP's mean charges of an element differed by 0.01 e in the median, and by about 0.3 e at most, in perchlorates, where our DFT code's match a calculation with all the electrons."}, "notes": ["Sites are numbered by element in the order of the structure's list, and are given only where an element's atoms differ by 0.05 e or more.", "A Bader charge is not an oxidation state: in a salt it's usually smaller, and in an alloy it also counts how the atoms share the space.", "Our own script averages the atoms' charges, and gives any maximum of the density on a bond between two like atoms of a non-metal or metalloid to those atoms.", "Electrons between the atoms, as in an electride, count as an atom's unless the density has a maximum there.", "The remaining notes are on the crystal's structure and ground state.", "r²SCAN can give a metal moments that are too large, or that the real one lacks, and can choose the wrong order."], "caution": "The crystal's structure or ground state is in some doubt; see the notes after the results.", "values": {"mean_charges_e": {"V": 1.12, "Rh": -0.97, "Zn": 0.36}, "charges_of_unlike_sites_e": {"Rh1": -1.1, "Rh2": -1.07, "Rh3": -0.8}, "mean_basin_volumes_Å3": {"V": 9.7, "Rh": 17.1, "Zn": 11.1}}, "structure": {"cell": {"a": 2.781, "c": 17.518}, "sites": [["V", "2g", 0, 0, 0.1015], ["V", "2g", 0, 0, 0.3054], ["Rh", "1c", 0.5, 0.5, 0], ["Rh", "2h", 0.5, 0.5, 0.202], ["Rh", "2h", 0.5, 0.5, 0.3994], ["Zn", "1b", 0, 0, 0.5]], "relaxed_in": "r²SCAN", "starting_structure": "a calculated one from the Alexandria database"}, "ground_state": {"method": "r²SCAN", "program": "our DFT code", "energy_above_hull_meV_per_atom": 36, "magnetic_order": "antiferromagnetic", "kind_of_order_is_decided_in_this_method": false}, "notes_on_the_results": {"notes": ["The remaining notes are on the crystal's structure and ground state.", "The magnetic order is undecided, since the lowest states are too close to rank with confidence.", "In its magnetic order, a distortion strains the crystal by up to 0.2% and shifts atoms by up to 0.03 Å, which is averaged out in the structure that is given."]}, "run_times": {"this_property": ["Our DFT code, r²SCAN single point with Bader charges (40 atoms, 256 k-points, spin-polarised): 12 min on 16 vCPUs (AMD EPYC)."]}}